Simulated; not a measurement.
{"formula": "Pd3Au4Al4", "space_group": "Immm", "property": "Bader charges", "method": {"name": "r²SCAN, with Bader's analysis of the density", "program": "our DFT code", "known_error": "In our tests on over 100 crystals, our DFT code's and VASP's mean charges of an element differed by 0.01 e in the median, and by about 0.3 e at most, in perchlorates, where our DFT code's match a calculation with all the electrons."}, "notes": ["Sites are numbered by element in the order of the structure's list, and are given only where an element's atoms differ by 0.05 e or more.", "A Bader charge is not an oxidation state: in a salt it's usually smaller, and in an alloy it also counts how the atoms share the space.", "Our own script averages the atoms' charges, and gives any maximum of the density on a bond between two like atoms of a non-metal or metalloid to those atoms.", "Electrons between the atoms, as in an electride, count as an atom's unless the density has a maximum there.", "The values leave out spin–orbit coupling."], "structure": {"cell": {"a": 2.97, "b": 7.392, "c": 15.913}, "sites": [["Pd", "2a", 0, 0, 0], ["Pd", "4j", 0.5, 0, 0.405], ["Au", "8l", 0, 0.3133, 0.3443], ["Al", "4h", 0, 0.206, 0.5], ["Al", "4i", 0, 0, 0.2659]], "relaxed_in": "r²SCAN", "starting_structure": "a calculated one from the Alexandria database"}, "values": {"mean_charges_e": {"Pd": -1.09, "Au": -1.02, "Al": 1.84}, "charges_of_unlike_sites_e": {"Pd1": -0.79, "Pd2": -1.24, "Al1": 1.81, "Al2": 1.87}, "mean_basin_volumes_Å3": {"Pd": 19.9, "Au": 22.1, "Al": 6.6}}, "ground_state": {"method": "r²SCAN", "program": "our DFT code", "energy_above_hull_meV_per_atom": 68, "magnetic_order": "none"}, "run_times": {"this_property": ["Our DFT code, r²SCAN single point with Bader charges (11 atoms, 648 k-points): 17 s on 16 vCPUs (AMD EPYC)."]}}